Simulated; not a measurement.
{"formula": "K3Al2(AsO4)3", "space_group": "Pna2_1", "property": "refractive index and optical absorption", "method": {"name": "r²SCAN by independent particles, moved to HSE06's gap, without excitons, local fields, phonons or spin–orbit coupling", "program": "dft", "known_error": "In our tests on 54 crystals with direct gaps over 1.2 eV, it missed the refractive index measured below the gap by 3% on average, while Abbe numbers were about a quarter too high, and absorption near the edge was often only half the measured."}, "notes": ["The remaining notes are on the crystal's structure and ground state.", "The gap in r²SCAN is typically 20 to 30% too narrow, by our tests."], "structure": {"cell": {"a": 8.84, "b": 17.465, "c": 8.692}, "sites": [["K", "4a", 0.0091, 0.097, 0], ["K", "4a", 0.0497, 0.8548, 0.0317], ["K", "4a", 0.1788, 0.4895, 0.7235], ["Al", "4a", 0.1319, 0.3324, 0.1855], ["Al", "4a", 0.1523, 0.6605, 0.1947], ["As", "4a", 0.1559, 0.2845, 0.8404], ["As", "4a", 0.2069, 0.6864, 0.8292], ["As", "4a", 0.2356, 0.9974, 0.7555], ["O", "4a", 0.0187, 0.29, 0.7045], ["O", "4a", 0.0247, 0.6584, 0.8072], ["O", "4a", 0.0686, 0.2906, 0.0139], ["O", "4a", 0.0742, 0.0314, 0.6867], ["O", "4a", 0.1203, 0.5628, 0.2205], ["O", "4a", 0.171, 0.1269, 0.2528], ["O", "4a", 0.2115, 0.8488, 0.3091], ["O", "4a", 0.2089, 0.4216, 0.1423], ["O", "4a", 0.2176, 0.1923, 0.8339], ["O", "4a", 0.2201, 0.779, 0.7701], ["O", "4a", 0.2346, 0.6913, 0.0221], ["O", "4a", 0.233, 0.9735, 0.9398]], "relaxed_in": "r²SCAN", "starting_structure": "a measured one from the Crystallography Open Database"}, "values": {"refractive_index_at_long_wavelengths": 1.55, "electronic_permittivity": 2.4, "refractive_index_at_589_nm": 1.56, "refractive_index_at_589_nm_by_polarisation": {"along a": 1.57, "along b": 1.56, "along c": 1.56}, "birefringence_at_long_wavelengths": 0.007, "birefringence_at_589_nm": 0.008, "abbe_number": 59, "onset_of_direct_absorption_at_1_per_μm_eV": 6.12, "onset_above_band_gap_eV": 0.75, "onset_of_direct_absorption_at_10_per_μm_eV": 7.24, "direct_absorption_at_589_nm_per_μm": 0, "efficiency_of_an_ideal_solar_cell_0.5_μm_thick_by_direct_absorption_percent": 0.0}, "ground_state": {"method": "r²SCAN", "program": "dft", "energy_above_hull_meV_per_atom": 9, "magnetic_order": "none"}, "notes_on_the_results": {"notes": ["Every transition is moved up by 1.16 eV, which makes the least direct gap 5.37 eV, as in HSE06. That is also its band gap.", "The transition across r²SCAN's least direct gap, at Γ, is weak: its Kane energy 2|p|²/m is 0.03 eV, as a mean over polarisations (0.03 along a, 0.05 along b and 0.00 along c). That is summed over the 2 transitions within about 0.03 eV of the lowest. The first transition at that point whose mean Kane energy is 1 eV or more lies 1.76 eV higher.", "Direct absorption that is under 1 per μm, but can still matter in a thick piece, begins at the least direct gap of 5.37 eV.", "Some polarisation reaches 1 per μm at 5.98 eV, and at 6.16 eV all of them do, a spread of 0.18 eV. By axis, it is first reached at 6.16 eV along a, 5.98 eV along b and 6.15 eV along c.", "Up to 12 eV, the mean ε₂, smoothed by 0.1 eV, has a peak of 1.6 at 8.9 eV.", "The onsets share the error of HSE06's gap. In our tests on crystals other than halides to which it gave 4 to 6 eV, HSE06 missed 14 measured band gaps by 0.4 eV on average, nearly always too narrow, and 28 edges of absorption by as much, either way."]}, "run_times": {"this_property": ["HSE06 single point with band energies (80 atoms, 4 k-points, bands at 6 k-points): 1.8 min on 32 vCPUs (AMD EPYC).", "r²SCAN single point with independent-particle optics (80 atoms, 18 k-points, 569 bands, k·p interpolation between the k-points): 97 s on 16 vCPUs (AMD EPYC).", "r²SCAN single point with independent-particle optics (80 atoms, 18 k-points, 1 k-point for the optics, 147 empty bands): 92 s on 16 vCPUs (AMD EPYC).", "Together these used 1.8 vCPU-hours."]}}